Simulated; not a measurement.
{"formula": "Ta5VIr2", "space_group": "P-4m2", "property": "Mössbauer parameters", "of": {"nucleus": "193Ir"}, "method": {"name": "r²SCAN", "program": "dft", "known_error": "These runs use's own PAW data, which differ from the ground state's."}, "notes": ["Spin–orbit coupling is left out, which can move the gradients at and beside Ta and Ir. In our tests it moved some heavy elements' by next to nothing, and Bi's in Bi₂Se₃ by over half."], "structure": {"cell": {"a": 5.108, "c": 5.041}, "sites": [["Ta", "1a", 0, 0, 0], ["Ta", "4k", 0.2496, 0.5, 0.2526], ["V", "1d", 0, 0, 0.5], ["Ir", "2g", 0, 0.5, 0.7499]], "relaxed_in": "r²SCAN", "starting_structure": "a calculated one from the Open Quantum Materials Database"}, "values": {"sites": {"Ir": {"isomer_shift_mm_per_s": 1.54, "quadrupole_splitting_mm_per_s": 0.79, "Vzz_1e21_V_per_m2": 5.09, "asymmetry": 0.11, "Vzz_axis": "at right angles to c"}}}, "ground_state": {"method": "r²SCAN", "program": "dft", "energy_above_hull_meV_per_atom": 27, "magnetic_order": "none"}, "notes_on_the_results": {"notes": ["The parameters are for atoms at rest. Velocities are for the γ ray of 73 keV. The splitting has the sign of eQVzz, for the ground level's tabulated quadrupole moment Q of +751 mb (Stone, IAEA, INDC(NDS)-0833, 2021).", "By Löwdin's projections in the DFT code, Ir's d orbitals hold 7.80 electrons, and dxy + dx²−y² − (dxz + dyz)/2 − dz² is 0.00, with z along the axis of Vzz. These counts move charge from anions to cations, so they compare only between sites with like neighbours, and to about 0.03 electron. A positive imbalance makes Vzz more positive, but uneven p orbitals, which aren't counted, often outweigh it.", "The isomer shift is against Ir metal, from the density at the nucleus by a straight line that is fitted to the measured shifts of 7 sites. So few sites make the known error itself unsure, and five of them are complex ions, which we calculated in salts of our own choice."]}, "run_times": {"this_property": ["r²SCAN single point with electric field gradients (8 atoms, 2,816 k-points): 3.6 min on 4 vCPUs (Intel Xeon).", "r²SCAN single point with electric field gradients on a coarser k-mesh as a check (8 atoms, 1,400 k-points): 55 s on 4 vCPUs (Intel Xeon).", "r²SCAN single point (8 atoms, 640 k-points): 24 s on 4 vCPUs (AMD EPYC).", "Together these used 20 vCPU-minutes."]}}